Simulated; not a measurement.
{"material": "amorphous SiO₂/largely crystalline HfO₂ with an oxide layer of W, at 3.6×10¹⁴ cations/cm²", "family": "thinner and thicker dipole layers between amorphous silica and largely crystalline hafnia", "design": {"dopant": "W", "codopant": null, "share": 50, "cations": 4}, "added_cations_1e14_per_cm2": {"W": 3.63}, "method": "Learned potentials made this structure. NEP89 quenched the two films, and PET-MAD relaxed them, and then, with every mass set to 25 u, melted the middle of the stack at 5000 K, held it at 3200 K for 4.5 ps, cooled it to 1400 K in 9 ps and then to 100 K, and relaxed it. r²SCAN at 500 eV (PAW, Γ point, dipole correction) then relaxed it for up to 12 steps, towards 0.12 eV/Å. Atoms tagged 0 stayed where the potentials put them, and those tagged 2 moved as one body. The undoped stacks' and crystalline oxides' values were calculated beforehand in the DFT code, with the same PAW files. A threshold shift is the vacuum step of a blank, which is the same stack with a layer of HfO₂, less this stack's. The blank's layer has as many cations as this one. What HSE06 adds to the blank is taken from a blank with eight. No cell was tested for whether bonds still join the silica to the hafnia.", "check_against_measurements": "At this dose the method failed its check. With La, Al and Y, mean shifts from the blank were 0.165 V off, where predicting no shift gives 0.166, though the three came out in the measured order. From the stack with no layer, which wasn't the check's zero, they were 0.05 V off. The measured values were interpolated or scaled from other doses, and the other elements and quantities are unchecked at this one. No measured shift was compared for W.", "limits": "There is no silicon channel, gate metal or fixed charge, and the layer was put at the interface by hand. The potentials have no explicit long-range electrostatics. PET-MAD's energies favour large dipoles more than r²SCAN's do, so it probably exaggerates differences between layers. The slab's free faces can set its gap. The melt's height is fixed by an assumed volume for each oxide, which the added thickness mostly repeats.", "note": "This is one small glass. Its step scatters from glass to glass by 0.6 to 1.2 V, depending on the layer, so only the mean of many is a prediction. A state's shares are as the DFT code divides it among the atoms, and another division would give other shares.", "zero_of_the_shifts": "The blank only adds HfO₂ to HfO₂, which should shift nothing, yet its vacuum step lies 0.21 ± 0.05 V from that of the stack with no layer, for an unknown cause. So the zero of these shifts is unsure by about that much, and those from the blank were mostly more negative than the measured ones. This layer's mean shift is negative from the blank and positive from the stack with no layer, so the calculation doesn't show which way it moves a threshold.", "threshold_shift_of_all_cells_V": {"mean": -0.189, "standard_error": 0.075, "cells": 126, "mean_from_the_stack_with_no_layer": 0.023}, "r2SCAN": {"vacuum_step_hafnia_less_silica_eV": -0.267, "slab_gap_eV": 2.179, "highest_filled_state_shares": {"O": 0.94, "Si": 0.0, "Hf": 0.06, "W": 0.0}, "lowest_empty_state_shares": {"O": 0.43, "Si": 0.02, "Hf": 0.01, "W": 0.54}, "threshold_shift_V": -1.602, "largest_force_left_eV_per_angstrom": 0.091, "dopants": {"W": {"effective_coordination_number": 4.33, "oxygen_bond_angstrom": 1.809, "share_of_its_oxygens_on_Si": 0.17, "share_of_its_oxygens_on_Hf": 0.78}}, "Si_O_Si_bridges": 44, "oxygens_on_one_Si": 8, "O_O_bonds": 0}, "structure_from_the_learned_potentials": {"cell_angstrom": [10.5, 10.5, 29.0], "elements": "O O O O Si O O Si Si Si O O Si O O O O Si Si O O O O O Si Si O Si O O O O O Si Si Si O Si Si Si Si O O O O O O Si O O O O O O O O O O Si Si Si O O Si O O Si O O O Si O O O Hf O O Hf O O O Hf O O Hf O Hf Hf O O O O Hf Hf Hf O O O Hf Hf O O O O O O O Hf Hf Hf Hf O O Hf Hf O O O O Hf O O Hf Hf O Hf O Hf O O O Hf O O O O O O Hf O O O O O O O O O O O O O O W W O O O W W", "tags": "0100101111100111011011101001101010000000011100100110101000010000011011102121121212222122211211122112222222111111122211111211211212121212222212111111111111111111", "positions_angstrom": [[6.782, 2.084, 7.614], [8.64, 7.872, 11.265], [2.41, 1.189, 8.412], [6.141, 0.869, 5.375], [9.731, 5.17, 14.338], [6.708, 7.78, 6.643], [2.115, 1.66, 19.916], [9.483, 2.101, 11.388], [9.86, 4.854, 9.833], [5.502, 6.987, 11.062], [2.487, 4.015, 12.033], [4.824, 8.987, 5.496], [7.979, 6.825, 7.061], [4.469, 2.164, 11.893], [4.717, 5.804, 10.314], [2.261, 6.646, 12.265], [10.348, 5.186, 8.296], [2.612, 0.404, 9.81], [8.058, 7.204, 9.875], [9.706, 1.882, 8.017], [2.153, 1.588, 10.852], [6.54, 6.577, 12.264], [8.447, 5.642, 10.084], [5.014, 4.557, 7.812], [5.169, 0.927, 11.127], [10.426, 5.354, 6.681], [1.465, 5.712, 6.229], [1.444, 5.253, 12.148], [2.012, 9.421, 9.533], [2.702, 5.34, 8.507], [9.524, 3.358, 10.337], [10.083, 3.88, 6.124], [0.076, 2.245, 12.586], [9.359, 0.531, 8.851], [7.016, 2.098, 6.002], [4.957, 0.007, 6.103], [5.346, 5.989, 5.553], [6.513, 0.741, 8.471], [1.21, 9.049, 8.135], [5.143, 7.518, 6.163], [9.977, 2.309, 6.47], [6.467, 7.598, 9.91], [7.345, 0.865, 14.612], [0.631, 5.061, 13.517], [9.336, 6.486, 6.186], [7.905, 10.429, 8.49], [4.092, 0.027, 10.349], [2.366, 6.455, 7.38], [0.948, 1.643, 6.136], [4.444, 7.973, 11.777], [6.256, 1.241, 9.994], [7.331, 5.355, 7.25], [8.833, 6.228, 13.473], [8.602, 1.874, 5.662], [3.78, 3.465, 9.812], [1.222, 7.476, 7.925], [6.362, 3.542, 5.601], [3.753, 7.246, 7.026], [2.174, 0.802, 6.816], [3.261, 7.741, 12.874], [5.979, 4.816, 6.531], [10.334, 9.829, 8.41], [5.356, 10.391, 7.7], [4.13, 4.898, 9.128], [1.809, 9.721, 6.787], [3.765, 7.4, 14.347], [3.153, 2.848, 11.167], [3.577, 0.885, 5.995], [9.621, 0.805, 10.405], [9.031, 3.749, 14.519], [7.98, 7.243, 12.627], [8.545, 7.534, 8.381], [7.644, 5.622, 21.799], [8.015, 9.829, 18.503], [2.392, 6.742, 22.096], [9.386, 7.152, 19.974], [0.96, 7.936, 15.134], [9.394, 1.49, 22.097], [6.049, 1.65, 19.952], [7.642, 8.149, 21.607], [9.439, 4.546, 19.988], [4.142, 4.158, 23.196], [4.134, 2.901, 21.612], [5.892, 8.114, 23.558], [2.392, 1.493, 22.097], [7.953, 6.864, 18.037], [5.894, 6.74, 22.09], [4.141, 9.407, 23.194], [2.395, 5.308, 23.625], [2.041, 10.417, 15.825], [0.204, 7.142, 17.973], [0.639, 8.148, 21.609], [6.1, 0.306, 18.521], [0.88, 8.266, 19.561], [1.343, 6.411, 16.513], [5.895, 5.306, 23.619], [0.64, 2.899, 21.614], [4.161, 10.39, 18.146], [4.644, 7.789, 16.159], [5.893, 1.49, 22.095], [9.393, 2.863, 23.567], [2.39, 8.115, 23.565], [5.892, 0.054, 23.622], [2.393, 0.056, 23.623], [4.142, 0.376, 21.803], [7.642, 2.898, 21.611], [2.584, 4.825, 16.175], [6.296, 5.627, 18.107], [7.536, 3.009, 19.511], [0.709, 3.11, 19.508], [4.161, 8.452, 19.424], [3.009, 7.542, 17.276], [5.424, 9.498, 15.067], [0.642, 9.404, 23.194], [7.643, 9.403, 23.192], [9.393, 0.053, 23.624], [2.436, 7.058, 19.939], [10.399, 10.316, 13.84], [5.614, 6.181, 16.281], [9.4, 0.823, 17.835], [5.789, 6.909, 19.813], [7.643, 0.374, 21.805], [7.412, 8.222, 19.507], [2.176, 0.525, 18.262], [9.392, 8.112, 23.562], [9.28, 1.852, 14.096], [2.447, 9.536, 19.687], [7.644, 4.156, 23.192], [3.176, 2.023, 17.004], [9.391, 5.306, 23.621], [5.112, 3.971, 17.388], [0.643, 4.155, 23.198], [0.644, 1.98, 17.878], [5.891, 2.866, 23.563], [9.53, 1.041, 15.942], [0.643, 0.372, 21.804], [0.644, 5.62, 21.805], [2.391, 2.865, 23.569], [9.394, 6.739, 22.092], [4.134, 8.15, 21.609], [7.484, 1.739, 17.865], [4.142, 5.624, 21.804], [0.433, 4.735, 17.994], [5.859, 9.508, 20.066], [8.182, 1.807, 12.337], [2.665, 4.05, 18.968], [2.472, 9.211, 13.046], [0.376, 9.903, 18.336], [6.245, 4.415, 19.648], [9.435, 1.895, 19.817], [0.522, 5.404, 10.83], [10.088, 5.801, 15.766], [5.696, 8.405, 17.821], [6.593, 10.005, 13.866], [3.374, 3.722, 17.384], [8.112, 4.491, 17.845], [7.723, 8.599, 13.579], [5.791, 10.475, 12.321], [9.432, 5.649, 18.551], [1.329, 9.547, 14.484]]}, "structure_after_r2SCAN": {"cell_angstrom": [10.5, 10.5, 29.0], "elements": "O O O O Si O O Si Si Si O O Si O O O O Si Si O O O O O Si Si O Si O O O O O Si Si Si O Si Si Si Si O O O O O O Si O O O O O O O O O O Si Si Si O O Si O O Si O O O Si O O O Hf O O Hf O O O Hf O O Hf O Hf Hf O O O O Hf Hf Hf O O O Hf Hf O O O O O O O Hf Hf Hf Hf O O Hf Hf O O O O Hf O O Hf Hf O Hf O Hf O O O Hf O O O O O O Hf O O O O O O O O O O O O O O W W O O O W W", "tags": "0100101111100111011011101001101010000000011100100110101000010000011011102121121212222122211211122112222222111111122211111211211212121212222212111111111111111111", "positions_angstrom": [[6.782, 2.084, 7.614], [8.603, 7.94, 11.244], [2.41, 1.189, 8.412], [6.141, 0.869, 5.375], [9.672, 5.295, 14.348], [6.708, 7.78, 6.643], [2.196, 1.952, 19.745], [9.447, 2.143, 11.34], [9.829, 4.868, 9.828], [5.476, 7.04, 11.004], [2.44, 4.023, 12.058], [4.824, 8.987, 5.496], [7.979, 6.825, 7.061], [4.445, 2.199, 11.888], [4.754, 5.79, 10.299], [2.272, 6.651, 12.212], [10.348, 5.186, 8.296], [2.598, 0.414, 9.817], [8.044, 7.232, 9.871], [9.706, 1.882, 8.017], [2.127, 1.599, 10.851], [6.482, 6.711, 12.253], [8.431, 5.676, 10.088], [5.014, 4.557, 7.812], [5.157, 0.986, 11.099], [10.426, 5.354, 6.681], [1.465, 5.712, 6.229], [1.413, 5.28, 12.171], [2.014, 9.427, 9.528], [2.702, 5.34, 8.507], [9.446, 3.368, 10.258], [10.083, 3.88, 6.124], [0.046, 2.385, 12.512], [9.359, 0.531, 8.851], [7.016, 2.098, 6.002], [4.957, 0.007, 6.103], [5.346, 5.989, 5.553], [6.513, 0.741, 8.471], [1.21, 9.049, 8.135], [5.143, 7.518, 6.163], [9.977, 2.309, 6.47], [6.454, 7.619, 9.85], [7.392, 0.996, 14.61], [0.608, 5.193, 13.565], [9.336, 6.486, 6.186], [7.905, 10.429, 8.49], [4.091, 0.073, 10.326], [2.366, 6.455, 7.38], [0.948, 1.643, 6.136], [4.371, 8.044, 11.588], [6.248, 1.288, 9.972], [7.331, 5.355, 7.25], [8.781, 6.313, 13.435], [8.602, 1.874, 5.662], [3.745, 3.479, 9.818], [1.222, 7.476, 7.925], [6.362, 3.542, 5.601], [3.753, 7.246, 7.026], [2.174, 0.802, 6.816], [3.207, 7.858, 12.709], [5.979, 4.816, 6.531], [10.334, 9.829, 8.41], [5.356, 10.391, 7.7], [4.13, 4.898, 9.128], [1.809, 9.721, 6.787], [3.754, 7.686, 14.194], [3.113, 2.87, 11.176], [3.577, 0.885, 5.995], [9.627, 0.82, 10.399], [8.988, 3.864, 14.488], [7.935, 7.35, 12.618], [8.545, 7.534, 8.381], [7.727, 5.896, 21.623], [8.083, 10.051, 18.326], [2.475, 7.015, 21.92], [9.446, 7.388, 19.777], [0.864, 8.013, 14.862], [9.477, 1.764, 21.921], [6.155, 1.897, 19.788], [7.725, 8.422, 21.431], [9.498, 4.817, 19.779], [4.225, 4.431, 23.02], [4.217, 3.175, 21.437], [5.975, 8.388, 23.383], [2.475, 1.766, 21.921], [7.953, 7.095, 17.85], [5.977, 7.014, 21.915], [4.224, 9.68, 23.018], [2.478, 5.581, 23.45], [2.034, 10.501, 15.509], [0.214, 7.425, 17.767], [0.722, 8.422, 21.434], [6.169, 0.56, 18.34], [0.963, 8.497, 19.371], [1.343, 6.61, 16.335], [5.978, 5.58, 23.444], [0.723, 3.172, 21.439], [4.202, 10.767, 18.047], [4.533, 8.067, 16.059], [5.976, 1.764, 21.92], [9.476, 3.136, 23.392], [2.473, 8.388, 23.389], [5.975, 0.328, 23.446], [2.476, 0.33, 23.448], [4.225, 0.649, 21.628], [7.725, 3.172, 21.436], [2.67, 5.104, 15.961], [6.326, 5.797, 17.966], [7.616, 3.252, 19.343], [0.796, 3.399, 19.329], [4.234, 8.78, 19.317], [2.848, 7.872, 17.059], [5.397, 9.729, 14.955], [0.725, 9.677, 23.019], [7.726, 9.676, 23.017], [9.476, 0.327, 23.448], [2.531, 7.322, 19.755], [10.299, 10.419, 13.649], [5.385, 6.41, 16.295], [9.467, 1.047, 17.722], [5.845, 7.186, 19.588], [7.726, 0.647, 21.63], [7.487, 8.462, 19.334], [2.225, 0.809, 18.126], [9.475, 8.385, 23.386], [9.285, 1.976, 14.044], [2.496, 9.807, 19.54], [7.727, 4.43, 23.016], [3.121, 2.259, 16.713], [9.475, 5.579, 23.446], [5.232, 4.053, 17.205], [0.726, 4.428, 23.023], [0.684, 2.258, 17.726], [5.974, 3.139, 23.388], [9.669, 1.174, 15.821], [0.726, 0.645, 21.628], [0.728, 5.894, 21.63], [2.474, 3.139, 23.393], [9.478, 7.013, 21.917], [4.217, 8.424, 21.434], [7.574, 1.975, 17.693], [4.225, 5.898, 21.629], [0.558, 5.034, 17.864], [5.957, 9.77, 19.905], [8.153, 1.84, 12.286], [2.792, 4.256, 18.705], [2.337, 9.283, 12.736], [0.445, 10.163, 18.212], [6.299, 4.649, 19.519], [9.512, 2.159, 19.661], [0.474, 5.386, 10.857], [9.966, 5.962, 15.779], [5.644, 8.804, 17.609], [6.637, 10.158, 13.822], [3.471, 3.931, 17.115], [8.167, 4.706, 17.671], [7.711, 8.702, 13.578], [5.824, 10.54, 12.265], [9.477, 5.908, 18.33], [1.253, 9.629, 14.223]]}, "run_times": ["melt and quench of 2 cells with the learned potential PET-MAD, 64 runs (160 atoms): 2,167 to 4,503 s each on 4 vCPUs (AMD EPYC, Intel Xeon).", "r²SCAN relaxation, 128 runs (160 atoms): 120 to 863 s each on 16 vCPUs (AMD EPYC, Intel Xeon).", "HSE06 single point, 4 runs (160 atoms): 440 to 1,287 s each on 16 vCPUs (AMD EPYC, Intel Xeon)."]}